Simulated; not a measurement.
{"formula": "CdZnTe2", "space_group": "P-4m2", "property": "point defect", "of": {"defect": "N on Te's site"}, "method": {"name": "r²SCAN+rVV10 supercell at one k-point, searched from several starting structures in PBEsol, corrected for its size, and set against HSE06's band edges", "program": "VASP 6.6.1, with our DFT code for the band edges and the permittivity, and pydefect 0.10.1 for the correction", "known_error": "Twenty-four acceptors' levels were 0.26 eV from measured ones on average, and mostly too deep; formation energies were 0.5 eV off for Schottky and Frenkel pairs, nearly all in halides, and a like calculation of neutral oxygen vacancies was 0.8 eV off."}, "notes": ["Charges from +1 to −1 were calculated, in a supercell of 48 atoms whose images lie 11.8 Å apart. There, at one mean-value k-point, away from Γ, VASP relaxed eight defect structures with PBEsol, and then, with r²SCAN+rVV10, the best at each charge that the defect held. A relaxation stops, often at its first step in the second functional, once it is predicted to gain under 4 meV more in the first or 8 meV in the second, and that gain is counted. One that runs out of steps may have up to 50 meV left. The size correction (after Kumagai and Oba) uses a static permittivity of 10.4 to 10.6 by axis.", "N₂ is taken as no richer than at 1000 K and 1 bar, and all else is at 0 K.", "Only the nearest neighbours are listed, so longer bonds may be left out.", "The remaining notes are on the crystal's structure and ground state.", "The gap in r²SCAN+rVV10 is typically 20 to 30% too narrow, by our tests.", "With spin–orbit coupling a gap in r²SCAN+rVV10 is usually too narrow, so it needn't be nearer the real one than the gap without."], "caution": "Some of these results are doubtful; see the notes after them.", "values": {"host_band_gap_eV": 1.82, "stable_charges": [0, -1], "transition_levels": [{"charges": "0/-1", "above_valence_band_eV": 0.06, "below_conduction_band_eV": 1.76, "kind": "shallow acceptor"}], "formation_energy_with_fermi_level_at_valence_band_top_eV": {"0": 3.05, "-1": 3.11}, "formation_energy_with_fermi_level_in_mid_gap_eV": 2.2, "growth_for_these_energies": {"favours_the_defect": "most", "chemical_potentials_from_elements_at_0_K_eV": {"N": -1.03, "Te": -1.03}, "in_equilibrium_with": ["the phases into which the crystal would decompose, in its place", "elemental Cd", "N₂ gas at 1000 K and 1 bar", "solid ZnTe from the Materials Project"]}}, "structure": {"cell": {"a": 4.436, "c": 6.346}, "sites": [["Cd", "1a", 0, 0, 0], ["Zn", "1c", 0.5, 0.5, 0.5], ["Te", "2g", 0, 0.5, 0.2705]], "relaxed_in": "r²SCAN+rVV10", "starting_structure": "an ordered model of a disordered alloy, made by putting other elements into a structure from the Materials Project or the Crystallography Open Database and relaxing it with the learned potential PET-OMat"}, "ground_state": {"method": "r²SCAN+rVV10", "program": "our DFT code", "energy_above_hull_meV_per_atom": 12, "magnetic_order": "none"}, "notes_on_the_results": {"notes": ["Aligned by the mean electrostatic potential, HSE06's valence-band top lies 0.24 eV below r²SCAN+rVV10's, and its conduction-band bottom 0.21 eV above r²SCAN+rVV10's, whose gap is 1.38 eV with the supercell's settings. These values leave out spin–orbit coupling, which narrows the ground state's gap by 0.27 eV. Unless it is said below, a deep level stays put while those edges move, so its depth changes by that edge's shift.", "The level (0/−1) is shallow: no deeper state of its hole was found by a search that began in PBEsol, and a hydrogen-like model with a calculated band mass of 0.51 free-electron masses binds it by roughly 0.063 eV.", "At a charge of −1, it has 2 Zn at 1.96 Å and 2 Cd at 2.22 Å, where Te had 2 Zn at 2.65 Å and 2 Cd at 2.80 Å.", "These energies put the crystal 12 meV per atom above its competing phases of other formulas, which is within the functional's error, so it is taken as level with them, which narrows the chemical potentials' range or fixes them.", "With the Fermi level at the valence-band top, the formation energy is 4.03 eV at a charge of +1. By these runs that charge is never stable, and in a larger cell the defect may not keep it.", "The remaining notes are on the crystal's structure and ground state.", "Another structure of this formula, one from the Materials Project in space group I-42d, lies 8 meV per atom below the crystal."]}, "run_times": {"this_property": ["Our DFT code, r²SCAN single point, 2 runs (4 atoms): 5 s (72 k-points) and 7 s (294 k-points) on 4 vCPUs (AMD EPYC).", "Our DFT code, r²SCAN single point with band energies, 3 runs (4 atoms): from 4 s (72 k-points, bands at 13 k-points) to 10 s (72 k-points, bands at 66 k-points) on 4 vCPUs (AMD EPYC), summing to 18 s.", "Our DFT code, HSE06 single point with band energies (4 atoms, 108 k-points, bands at 2 k-points): 22 s on 16 vCPUs (Intel Xeon).", "Our DFT code, r²SCAN DFPT Γ-point phonons, permittivity and Born charges with their ground state (4 atoms, 245 k-points, 700-point k-mesh for the density and further k-points of its own for the field's response): 1.8 min on 4 vCPUs (Intel Xeon Platinum 8375C).", "pydefect, finite-size charge corrections, 9 runs: 1 to 2 s each on 4 vCPUs, summing to 15 s.", "Its runs, timed or not, include those on the perfect crystal, and any on an element, but not those behind its hull of competing phases."]}}